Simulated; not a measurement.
{"material": "amorphous Al₃₈Hf₃₇Si₂₅ oxide", "family": "amorphous high-κ oxides", "design": {"base": "Al", "second": "Hf", "second_percent": 37, "third": "Si", "third_percent": 25, "fourth": null, "fourth_percent": 0, "nitrogen": 0}, "nominal_atomic_percent": {"Al": 13.52, "Hf": 13.17, "O": 64.41, "Si": 8.9}, "method": "One cell of this glass, which learned potentials quenched from the melt and DFT then relaxed. One cell's values scatter about the glass's. Springs kept the hot anions from pairing. So fast a quench leaves more disorder than a real glass has, and the composition may really crystallise or unmix. VASP then calculated the cells in r²SCAN+rVV10 at one k-point, without spin. A cell counts as relaxed if no force is over 0.15 eV/Å. A learned potential proposes how the ions follow a strain or a field, and directions in which it slides are pinned. That can leave one cell's modulus a fifth too high. The moduli are Voigt's averages, an upper bound. Neighbours are counted within 1.32 times the cation's usual distance to its three nearest anions, and their means are over the cations. The mean bond length averages each kind of bond's median. The formation energy is from the elements' crystals and molecules, whose runs had their own cutoff and k-meshes, with no correction. The electrons' responses are plain r²SCAN's. The spectrum is of independent electrons on a finer mesh, with the empty bands raised by HSE06's shift. Tauc's line is fitted where α is 30,000 to 200,000 per cm, and no gap is given where it ends well below the cells' lowest transitions. The index is at 633 nm, from ε∞ in a finite field, with that spectrum's dispersion.", "check_against_measurements": {"summary": "Against measurements on dense films and bulk glasses of oxides and oxynitrides, this method's mean error, and its root-mean-square error in a change, were: density 1% low and 5% (45 cases); Young's modulus 18% low and 21% (29 cases); index 1% high and 3% (34 cases); dielectric constant κ 3% low and 37% (76 cases); Tauc gap 13% low and 23% (31 cases, and 1 with no value). Over amorphous materials of all sorts, they were 1% high and 2% for 50 bond lengths, and 1% high and 13% for 53 coordination numbers. No formation energy or thermal conductivity was compared.", "properties": {"density": {"bar": "met", "least_change_taken_as_resolved": "12%"}, "Young's modulus": {"bar": "missed, with an error in a change of 21% (23% among films), against a bar of 11% and 64% for predicting no change", "least_change_taken_as_resolved": "26%"}, "refractive index": {"bar": "missed, with an error in a change of 4.1% among films, against a bar of 3.5% and 19% for predicting no change", "least_change_taken_as_resolved": "7%"}, "dielectric constant κ": {"bar": "missed, with an error in a change of 37% (45% among films), against a bar of 15% and 90% for predicting no change", "least_change_taken_as_resolved": "57%"}, "Tauc gap": {"bar": "missed, with an error in a change of 23%, against a bar of 9% and 39% for predicting no change", "least_change_taken_as_resolved": "26%"}, "mean bond length": {"bar": "missed, with an error in a change of 2.7% among films, against a bar of 2% and 22% for predicting no change", "least_change_taken_as_resolved": "4%"}, "mean coordination number": {"bar": "missed, with an error in a change of 13% (15% among films), against a bar of 10% and 69% for predicting no change", "least_change_taken_as_resolved": "17%"}}}, "atoms_in_the_cell": {"Al": 14, "Hf": 13, "O": 65, "Si": 9}, "density_g_per_cm3": 5.211, "youngs_modulus_gpa": 123.073, "mean_coordination": 4.806, "mean_bond_length_angstrom": 1.892, "formation_energy_ev_per_atom": -3.341, "static_dielectric_constant": 8.992, "refractive_index": 1.764, "tauc_gap_ev": 6.165, "bulk_modulus_gpa": 106.953, "shear_modulus_gpa": 47.038, "electronic_dielectric_constant": 3.05, "hse06_gap_between_levels_at_gamma_ev": 5.657, "failures": [], "structure_from_the_learned_potential": {"cubic_cell_side_angstrom": 10.84, "positions_angstrom": {"Al": [[1.085, 4.836, 10.098], [7.889, 7.675, 0.544], [6.236, 8.173, 6.77], [7.967, 10.334, 7.901], [7.02, 8.853, 3.548], [4.747, 9.703, 4.799], [3.706, 9.943, 7.191], [6.048, 5.351, 2.551], [2.962, 2.832, 6.449], [9.718, 10.204, 10.544], [6.872, 3.785, 8.878], [2.849, 7.101, 5.736], [3.771, 6.953, 0.778], [0.721, 9.908, 2.636]], "Hf": [[5.22, 9.106, 9.877], [6.124, 1.756, 6.258], [3.708, 5.6, 8.774], [4.145, 10.4, 1.942], [5.621, 5.108, 6.008], [6.754, 1.228, 10.41], [4.011, 3.544, 0.992], [0.484, 5.151, 5.127], [8.709, 4.497, 0.706], [0.531, 3.648, 2.331], [8.176, 6.961, 8.628], [0.415, 10.507, 7.749], [9.153, 1.189, 2.113]], "O": [[10.048, 7.086, 8.125], [6.178, 1.783, 4.295], [9.74, 3.02, 6.916], [7.757, 8.665, 7.495], [0.844, 0.152, 3.98], [1.231, 6.812, 6.453], [6.092, 8.505, 5.081], [2.228, 6.631, 1.48], [9.052, 1.106, 4.085], [1.344, 8.737, 8.207], [3.733, 10.805, 8.874], [6.692, 10.52, 9.104], [2.155, 10.552, 6.396], [2.87, 4.497, 10.295], [7.68, 5.387, 2.032], [4.835, 2.268, 10.25], [1.481, 3.917, 6.702], [6.663, 6.498, 7.073], [7.263, 3.744, 6.07], [4.952, 8.775, 7.86], [7.067, 1.461, 1.821], [7.207, 7.99, 2.084], [8.451, 6.172, 10.488], [2.055, 10.545, 1.493], [0.884, 1.571, 7.744], [5.418, 10.698, 0.357], [2.476, 3.625, 2.081], [3.62, 8.627, 5.768], [1.542, 6.173, 8.97], [4.24, 8.622, 0.979], [6.703, 2.147, 8.257], [0.574, 10.763, 10.141], [9.081, 8.603, 10.53], [10.145, 10.261, 1.658], [3.34, 2.471, 8.117], [2.603, 1.878, 5.084], [8.642, 0.752, 0.094], [9.339, 3.174, 2.124], [5.664, 5.719, 4.204], [4.771, 5.586, 1.288], [3.333, 10.441, 3.942], [6.67, 7.809, 10.02], [4.0, 7.171, 9.851], [5.63, 9.966, 3.227], [4.44, 1.6, 2.115], [8.234, 4.784, 8.193], [10.833, 4.766, 0.624], [5.436, 4.727, 8.644], [5.655, 3.614, 2.37], [0.233, 3.754, 9.066], [7.401, 3.348, 10.501], [4.664, 3.306, 6.093], [4.906, 0.089, 6.189], [0.286, 5.722, 3.122], [8.45, 9.489, 4.26], [3.824, 5.966, 6.72], [0.406, 1.774, 1.33], [2.516, 1.654, 10.598], [9.48, 5.34, 5.828], [1.035, 8.305, 3.116], [10.135, 10.361, 6.135], [0.42, 3.447, 4.274], [7.75, 0.373, 6.32], [2.367, 6.314, 4.24], [9.473, 10.513, 8.701]], "Si": [[0.359, 3.056, 7.653], [2.16, 0.369, 4.855], [1.33, 0.768, 0.442], [3.616, 1.54, 9.37], [5.888, 2.052, 2.767], [8.916, 10.741, 5.143], [1.504, 6.813, 2.89], [0.785, 7.251, 7.985], [8.696, 4.233, 6.693]]}}, "structure_relaxed_by_dft": {"cubic_cell_side_angstrom": 10.835, "positions_angstrom": {"Al": [[1.089, 4.84, 10.105], [7.884, 7.678, 0.532], [6.238, 8.167, 6.766], [7.964, 10.332, 7.898], [7.024, 8.847, 3.546], [4.749, 9.709, 4.792], [3.699, 9.936, 7.186], [6.04, 5.346, 2.551], [2.956, 2.838, 6.45], [9.72, 10.204, 10.535], [6.872, 3.78, 8.885], [2.851, 7.093, 5.728], [3.774, 6.938, 0.761], [0.716, 9.899, 2.634]], "Hf": [[5.2, 9.106, 9.867], [6.116, 1.755, 6.267], [3.7, 5.572, 8.766], [4.143, 10.39, 1.934], [5.613, 5.102, 6.004], [6.754, 1.228, 10.402], [4.008, 3.527, 1.01], [0.477, 5.163, 5.125], [8.704, 4.5, 0.711], [0.521, 3.654, 2.343], [8.167, 6.956, 8.618], [0.423, 10.505, 7.755], [9.143, 1.185, 2.104]], "O": [[10.05, 7.076, 8.133], [6.171, 1.769, 4.301], [9.732, 3.02, 6.918], [7.757, 8.661, 7.49], [0.837, 0.143, 3.98], [1.232, 6.809, 6.448], [6.1, 8.518, 5.081], [2.233, 6.611, 1.469], [9.058, 1.115, 4.084], [1.362, 8.733, 8.209], [3.734, 10.807, 8.87], [6.683, 10.516, 9.094], [2.153, 10.55, 6.395], [2.869, 4.482, 10.3], [7.682, 5.373, 2.055], [4.844, 2.276, 10.244], [1.477, 3.924, 6.698], [6.661, 6.493, 7.057], [7.252, 3.739, 6.063], [4.948, 8.768, 7.849], [7.061, 1.45, 1.82], [7.207, 7.99, 2.075], [8.425, 6.166, 10.48], [2.052, 10.537, 1.497], [0.888, 1.573, 7.75], [5.398, 10.701, 0.347], [2.47, 3.626, 2.099], [3.616, 8.625, 5.755], [1.551, 6.164, 8.966], [4.236, 8.608, 0.979], [6.708, 2.143, 8.257], [0.584, 10.766, 10.13], [9.082, 8.603, 10.522], [10.147, 10.257, 1.642], [3.335, 2.49, 8.121], [2.593, 1.884, 5.087], [8.646, 0.757, 0.084], [9.332, 3.168, 2.114], [5.635, 5.728, 4.199], [4.774, 5.573, 1.278], [3.333, 10.446, 3.938], [6.669, 7.824, 10.003], [4.015, 7.152, 9.832], [5.629, 9.959, 3.215], [4.438, 1.596, 2.111], [8.225, 4.78, 8.189], [10.83, 4.781, 0.633], [5.442, 4.722, 8.619], [5.652, 3.611, 2.384], [0.232, 3.763, 9.069], [7.403, 3.344, 10.504], [4.659, 3.298, 6.096], [4.901, 0.092, 6.191], [0.282, 5.72, 3.12], [8.454, 9.49, 4.256], [3.816, 5.96, 6.72], [0.406, 1.774, 1.339], [2.527, 1.659, 10.611], [9.469, 5.351, 5.829], [1.041, 8.296, 3.108], [10.139, 10.357, 6.14], [0.403, 3.449, 4.287], [7.75, 0.375, 6.319], [2.368, 6.303, 4.232], [9.473, 10.508, 8.695]], "Si": [[0.358, 3.061, 7.654], [2.156, 0.372, 4.852], [1.333, 0.771, 0.449], [3.619, 1.55, 9.371], [5.886, 2.047, 2.772], [8.92, 10.744, 5.145], [1.509, 6.801, 2.88], [0.791, 7.245, 7.984], [8.687, 4.234, 6.686]]}}, "run_times": ["melt and quench on the learned potential PET-MAD-S 1.6 (with VASP's single points, to correct its pressure), 6 runs (96 to 104 atoms): 4,236 to 12,791 s each on 4 vCPUs (AMD EPYC, Intel Xeon).", "r²SCAN+rVV10 relaxation in VASP, 6 runs (96 to 104 atoms): 194 to 612 s each on 16 vCPUs (AMD EPYC, Intel Xeon).", "r²SCAN response to a field in VASP, 4 runs (101 to 104 atoms): 1,368 to 1,709 s each on 16 vCPUs (AMD EPYC).", "r²SCAN+rVV10 force constants in VASP, 4 runs (101 to 104 atoms): 686 to 754 s each on 16 vCPUs (AMD EPYC).", "r²SCAN+rVV10 elastic constants in VASP, 6 runs (96 to 104 atoms): 592 to 1,403 s each on 16 vCPUs (AMD EPYC, Intel Xeon).", "HSE06 levels in VASP, 4 runs (101 to 104 atoms): 127 to 223 s each on 16 vCPUs (AMD EPYC, Intel Xeon).", "r²SCAN optical spectrum in VASP, 4 runs (101 to 104 atoms): 359 to 727 s each on 16 vCPUs (AMD EPYC, Intel Xeon)."]}